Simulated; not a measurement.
{"formula": "Ba4InO2", "space_group": "Ima2", "property": "Bader charges", "method": {"name": "r²SCAN+rVV10, with Bader's analysis of the density", "program": "our DFT code", "known_error": "In our tests on over 100 crystals, our DFT code's and VASP's mean charges of an element differed by 0.01 e in the median, and by about 0.3 e at most, in perchlorates, where our DFT code's match a calculation with all the electrons."}, "notes": ["Sites are numbered by element in the order of the structure's list, and are given only where an element's atoms differ by 0.05 e or more.", "A Bader charge is not an oxidation state: in a salt it's usually smaller, and in an alloy it also counts how the atoms share the space.", "Our own script averages the atoms' charges, and gives any maximum of the density on a bond between two like atoms of a non-metal or metalloid to those atoms.", "Electrons between the atoms, as in an electride, count as an atom's unless the density has a maximum there.", "The remaining notes are on the crystal's structure and ground state.", "r²SCAN+rVV10 can give a metal moments that are too large, or that the real one lacks, and can choose the wrong order."], "caution": "The crystal's structure or ground state is in some doubt; see the notes after the results.", "values": {"mean_charges_e": {"Ba": 1.24, "In": -2.05, "O": -1.45}, "charges_of_unlike_sites_e": {"Ba1": 1.17, "Ba2": 1.24, "Ba3": 1.27}, "mean_basin_volumes_Å3": {"Ba": 30.1, "In": 65.9, "O": 16.3}}, "structure": {"cell": {"a": 7.434, "b": 19.073, "c": 6.18}, "sites": [["Ba", "4a", 0, 0, 0], ["Ba", "4b", 0.25, 0.108, 0.4711], ["Ba", "8c", 0.0125, 0.1967, 0.9692], ["In", "4b", 0.25, 0.6051, 0.9813], ["O", "4b", 0.25, 0.0971, 0.0427], ["O", "4b", 0.25, 0.2289, 0.6819]], "relaxed_in": "r²SCAN+rVV10", "starting_structure": "a calculated one from the Alexandria database"}, "ground_state": {"method": "r²SCAN+rVV10", "program": "our DFT code", "energy_above_hull_meV_per_atom": 61, "magnetic_order": "antiferromagnetic"}, "notes_on_the_results": {"notes": ["The remaining notes are on the crystal's structure and ground state.", "The crystal's relaxation began in space group Cc with 14 atoms in the primitive cell, and ended within 0.03 Å of the higher symmetry of space group Ima2.", "In its magnetic order, a distortion strains the crystal by up to 0.2%, which is averaged out in the structure that is given."]}, "run_times": {"this_property": ["Our DFT code, r²SCAN+rVV10 single point with Bader charges (28 atoms, 120 k-points, spin-polarised): 10 min on 16 vCPUs (AMD EPYC)."]}}